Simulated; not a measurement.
{"material": "Re(0001) on Ta₂O₅(110) (B-type pentoxide structure)", "family": "metal films on oxides and halides", "design": {"metal": "Re(0001)", "substrate": "Ta2O5(110)"}, "interface": "Re(0001) on Ta₂O₅(110) (B-type pentoxide structure)", "metal_structure": "hcp", "model": "A clean film on a clean face, at 0 K. It is strained to a common cell with at least six of its atoms to a layer, and never to a smaller one or a multiple of that, even where the two lattices match, so it usually meets the face at many different sites. The work of adhesion is the work to part them, or twice the metal's surface energy if that is less. The contact angle follows from it by the Young–Dupré equation.", "method": "r²SCAN+rVV10 with PAW at 450 eV, in the DFT code. The learned potential PET-MAD searched for the face's reconstruction and the film's placing, and DFT relaxed the lowest that it found, with the ceramic's lower half held and the film's outer layers rigid. There is no dipole correction. Each material's crystal and surface energy, and an insulator's band edges, were calculated once beforehand, and aren't among this design's timed runs.", "check_against_measurements": {"summary": "The work of adhesion was compared with published wetting, mostly read at second hand (Harding 1970, Ogino 1973, Li 1992, Gladkikh 2015, and others). Nearly all is of liquid drops, whose works were divided by 0.78, the median ratio of the liquids' measured tensions to the calculated surface energies. On 46 pairs, changes were 0.73 J/m² off, against 0.84 for predicting none, but changes of substrate alone were no better than predicting none, and Fe, Co and Ni on silica came out about 1 J/m² too low. So the least change is supported only for a change of metal. A single contact angle, fitted to all pairs, does better, at 0.60. Pairs that reacted in the laboratory were left out, though some are allowed here, such as Ti on MgO. The angle was not scored, and the height and the barrier are unchecked. Three pairs that were found later, on Y₂O₃ and BaTiO₃, were missed by 0.4 to 0.6 J/m², and leave those figures nearly as they are. Only 16 of the listed crystals were compared, so the rest are unchecked, as are films of Sb, Bi and compounds.", "properties": {"work of adhesion": {"bar": "missed, with an error in a change of 0.73 J/m² where at most 0.45 was allowed, and 73% of signs right where 80% were needed", "least_change_taken_as_resolved": "0.8 J/m²"}}, "failed": {"a work of adhesion's change between two substrates": "an error in a change of 0.68 J/m², against a bar of 0.45 and 0.60 for predicting no change"}}, "warnings": ["There is no Hubbard U, and no spin unless the metal is a magnet, so electrons that pass to the oxide's cations are poorly described."], "work_of_adhesion_J_per_m2": 1.5, "work_to_part_J_per_m2": 1.5, "work_to_part_before_sides_relax_J_per_m2": 2.15, "work_to_part_by_PET_MAD_J_per_m2": 1.31, "given_back_as_sides_relax_J_per_m2": {"film": 0.12, "ceramic": 0.52}, "contact_angle_degrees": 122, "metal_surface_energy_J_per_m2": 3.21, "ceramic_surface_energy_mean_of_both_faces_J_per_m2": 1.43, "first_layer_above_highest_ceramic_atom_angstrom": 1.94, "first_layer_to_nearest_ceramic_atom": {"Re–O": {"least_angstrom": 2.12, "mean_angstrom": 2.71, "film_atoms": 16, "film_atoms_near_the_least": 7, "near_means_within_angstrom": 0.35}, "Re–Ta": {"least_angstrom": 2.68, "mean_angstrom": 3.31, "film_atoms": 16, "film_atoms_near_the_least": 7, "near_means_within_angstrom": 0.35}}, "in_the_top_angstrom_of_a_cell_of_the_bare_face": "2 O and 1 Ta", "area_angstrom2": 110.0, "film_principal_strains": [0.0551, -0.0068], "angle_as_laid_between_film_shortest_in_plane_bond_and_face_shortest_repeat_degrees": 0.0, "k_mesh": [5, 2, 1], "electron_barrier_with_HSE06_edges_eV": 1.64, "ceramic_HSE06_gap_on_its_mesh_eV": 4.79, "barrier_range_over_the_middle_atoms_eV": 0.85, "barrier_definition": "The bulk's HSE06 conduction edge, lined up on the electrostatic potential at the slab's middle atoms, less the slab's r²SCAN+rVV10 Fermi level. The range is the span of those atoms' line-ups. That span is between single sites of a thin, relaxed slab, and isn't the mean's error. In 173 test designs the innermost atoms alone moved the mean by at most about 0.25 eV.", "bulk_HSE06_and_r2SCAN_edges_seconds_on_16_CPUs": 100, "crystals": ["Ta₂O₅ is indexed in C2/c, with a = 12.782 Å, b = 4.846 Å, c = 5.512 Å, β = 104.2°, as DFT relaxed it. It started from the Crystallography Open Database's entry 1528678, of Nb2O5, which PET-MAD relaxed first."], "structure_relaxed_by_PET_MAD": {"cell_angstrom": [[5.512, 0.0, 0.0], [0.807, 19.957, 0.0], [0.0, 0.0, 27.956]], "elements": ["O", "O", "O", "Ta", "Ta", "Ta", "O", "O", "O", "O", "O", "O", "O", "O", "O", "Ta", "Ta", "Ta", "O", "O", "O", "O", "O", "O", "Ta", "Ta", "Ta", "O", "O", "O", "O", "O", "O", "O", "O", "O", "Ta", "Ta", "Ta", "O", "O", "O", "O", "O", "O", "Ta", "Ta", "Ta", "O", "O", "O", "O", "O", "O", "O", "O", "O", "Ta", "Ta", "Ta", "O", "O", "O", "O", "O", "O", "Ta", "Ta", "Ta", "O", "O", "O", "O", "O", "O", "O", "O", "O", "Ta", "Ta", "Ta", "O", "O", "O", "Re", "Re", "Re", "Re", "Re", "Re", "Re", "Re", "Re", "Re", "Re", "Re", "Re", "Re", "Re", "Re", "Re", "Re", "Re", "Re", "Re", "Re", "Re", "Re", "Re", "Re", "Re", "Re", "Re", "Re", "Re", "Re", "Re", "Re", "Re", "Re", "Re", "Re", "Re", "Re", "Re", "Re", "Re", "Re", "Re", "Re", "Re", "Re", "Re", "Re", "Re", "Re", "Re", "Re", "Re", "Re", "Re", "Re", "Re", "Re", "Re", "Re", "Re", "Re"], "positions_angstrom": [[5.238, 4.627, 5.5], [3.67, 11.279, 5.5], [2.101, 17.931, 5.5], [0.214, 2.833, 6.097], [4.158, 9.485, 6.097], [2.589, 16.138, 6.097], [0.276, 0.993, 5.628], [4.22, 7.646, 5.628], [2.652, 14.298, 5.628], [2.724, 0.576, 6.55], [1.156, 7.229, 6.55], [5.099, 13.881, 6.55], [1.899, 3.075, 6.663], [5.842, 9.727, 6.663], [4.274, 16.38, 6.663], [5.02, 6.116, 6.748], [3.451, 12.768, 6.748], [1.883, 19.42, 6.748], [4.558, 2.713, 7.479], [2.99, 9.365, 7.479], [1.421, 16.017, 7.479], [3.505, 5.5, 7.644], [1.936, 12.152, 7.644], [5.88, 18.804, 7.644], [2.895, 1.831, 7.968], [1.326, 8.483, 7.968], [5.27, 15.136, 7.968], [0.696, 5.204, 8.106], [4.64, 11.856, 8.106], [3.071, 18.508, 8.106], [1.092, 0.964, 8.439], [5.036, 7.617, 8.439], [3.467, 14.269, 8.439], [3.882, 0.627, 9.082], [2.314, 7.279, 9.082], [0.745, 13.931, 9.082], [2.202, 5.169, 9.203], [0.634, 11.821, 9.203], [4.577, 18.474, 9.203], [2.566, 3.295, 9.241], [0.997, 9.947, 9.241], [4.941, 16.599, 9.241], [5.419, 2.959, 10.36], [3.912, 9.69, 10.361], [2.242, 16.361, 10.19], [0.147, 1.112, 10.208], [4.05, 7.851, 10.178], [2.542, 14.552, 10.151], [3.992, 5.608, 10.286], [2.464, 12.279, 10.267], [0.86, 18.944, 10.267], [1.281, 5.254, 10.985], [5.312, 11.947, 11.011], [3.638, 18.633, 10.98], [1.683, 1.138, 11.311], [5.617, 7.716, 11.185], [4.118, 14.447, 11.184], [4.889, 4.475, 11.461], [3.403, 11.236, 11.471], [1.724, 17.75, 11.52], [4.429, 0.767, 11.746], [2.854, 7.47, 11.69], [1.371, 14.163, 11.647], [3.471, 3.472, 12.182], [2.044, 10.198, 12.211], [5.633, 16.967, 12.1], [2.838, 0.144, 12.485], [1.248, 6.846, 12.449], [5.312, 13.534, 12.419], [0.49, 3.058, 13.616], [4.616, 10.14, 13.795], [2.668, 16.432, 12.854], [5.178, 5.648, 12.929], [3.69, 12.443, 12.913], [1.963, 19.038, 12.878], [2.186, 5.518, 13.705], [0.807, 12.347, 13.709], [4.394, 18.643, 13.806], [2.254, 3.587, 13.654], [0.931, 10.34, 13.77], [4.347, 16.701, 13.476], [2.772, 1.36, 14.07], [0.989, 8.177, 13.797], [5.174, 14.91, 13.779], [11.507, 35.228, 15.834], [8.738, 35.369, 15.917], [9.929, 32.802, 15.953], [11.093, 30.283, 15.926], [7.224, 32.685, 15.804], [8.518, 30.263, 16.042], [9.814, 27.828, 16.0], [11.099, 25.381, 15.919], [7.069, 27.854, 15.858], [8.373, 25.385, 15.844], [9.622, 22.718, 15.88], [10.95, 20.343, 15.985], [6.766, 22.894, 15.796], [8.132, 20.425, 15.879], [10.294, 37.989, 15.829], [7.569, 37.848, 15.967], [10.14, 36.184, 17.935], [7.355, 36.159, 17.99], [8.595, 33.682, 17.977], [9.909, 31.222, 18.087], [11.39, 33.677, 17.947], [7.11, 31.204, 17.991], [8.399, 28.621, 18.056], [9.71, 26.163, 18.009], [11.192, 28.68, 18.008], [6.974, 26.188, 17.953], [8.229, 23.686, 17.911], [9.509, 21.174, 18.052], [11.002, 23.705, 17.989], [6.777, 21.238, 17.988], [8.88, 38.68, 18.0], [11.618, 38.655, 18.023], [11.483, 35.323, 20.231], [8.727, 35.323, 20.231], [10.004, 32.828, 20.231], [11.281, 30.334, 20.231], [7.248, 32.828, 20.231], [8.525, 30.334, 20.231], [9.802, 27.839, 20.231], [11.079, 25.344, 20.231], [7.046, 27.839, 20.231], [8.323, 25.344, 20.231], [9.6, 22.85, 20.231], [10.878, 20.355, 20.231], [6.844, 22.85, 20.231], [8.122, 20.355, 20.231], [10.206, 37.817, 20.231], [7.449, 37.817, 20.231], [10.138, 36.154, 22.456], [7.382, 36.154, 22.456], [8.66, 33.66, 22.456], [9.937, 31.165, 22.456], [11.416, 33.66, 22.456], [7.181, 31.165, 22.456], [8.458, 28.671, 22.456], [9.735, 26.176, 22.456], [11.214, 28.671, 22.456], [6.979, 26.176, 22.456], [8.256, 23.681, 22.456], [9.533, 21.187, 22.456], [11.012, 23.681, 22.456], [6.777, 21.187, 22.456], [8.861, 38.649, 22.456], [11.617, 38.649, 22.456]]}, "structure_relaxed_by_DFT": {"cell_angstrom": [[5.512, 0.0, 0.0], [0.807, 19.957, 0.0], [0.0, 0.0, 27.956]], "elements": ["O", "O", "O", "Ta", "Ta", "Ta", "O", "O", "O", "O", "O", "O", "O", "O", "O", "Ta", "Ta", "Ta", "O", "O", "O", "O", "O", "O", "Ta", "Ta", "Ta", "O", "O", "O", "O", "O", "O", "O", "O", "O", "Ta", "Ta", "Ta", "O", "O", "O", "O", "O", "O", "Ta", "Ta", "Ta", "O", "O", "O", "O", "O", "O", "O", "O", "O", "Ta", "Ta", "Ta", "O", "O", "O", "O", "O", "O", "Ta", "Ta", "Ta", "O", "O", "O", "O", "O", "O", "O", "O", "O", "Ta", "Ta", "Ta", "O", "O", "O", "Re", "Re", "Re", "Re", "Re", "Re", "Re", "Re", "Re", "Re", "Re", "Re", "Re", "Re", "Re", "Re", "Re", "Re", "Re", "Re", "Re", "Re", "Re", "Re", "Re", "Re", "Re", "Re", "Re", "Re", "Re", "Re", "Re", "Re", "Re", "Re", "Re", "Re", "Re", "Re", "Re", "Re", "Re", "Re", "Re", "Re", "Re", "Re", "Re", "Re", "Re", "Re", "Re", "Re", "Re", "Re", "Re", "Re", "Re", "Re", "Re", "Re", "Re", "Re"], "positions_angstrom": [[5.238, 4.627, 5.5], [3.67, 11.279, 5.5], [2.101, 17.931, 5.5], [0.214, 2.833, 6.097], [4.158, 9.485, 6.097], [2.589, 16.138, 6.097], [0.276, 0.993, 5.628], [4.22, 7.646, 5.628], [2.652, 14.298, 5.628], [2.724, 0.576, 6.55], [1.156, 7.229, 6.55], [5.099, 13.881, 6.55], [1.899, 3.075, 6.663], [5.842, 9.727, 6.663], [4.274, 16.38, 6.663], [5.02, 6.116, 6.748], [3.451, 12.768, 6.748], [1.883, 19.42, 6.748], [4.558, 2.713, 7.479], [2.99, 9.365, 7.479], [1.421, 16.017, 7.479], [3.505, 5.5, 7.644], [1.936, 12.152, 7.644], [5.88, 18.804, 7.644], [2.895, 1.831, 7.968], [1.326, 8.483, 7.968], [5.27, 15.136, 7.968], [0.696, 5.204, 8.106], [4.64, 11.856, 8.106], [3.071, 18.508, 8.106], [1.092, 0.964, 8.439], [5.036, 7.617, 8.439], [3.467, 14.269, 8.439], [3.882, 0.627, 9.082], [2.314, 7.279, 9.082], [0.745, 13.931, 9.082], [2.202, 5.169, 9.203], [0.634, 11.821, 9.203], [4.577, 18.474, 9.203], [2.566, 3.295, 9.241], [0.997, 9.947, 9.241], [4.941, 16.599, 9.241], [5.372, 2.98, 10.252], [3.862, 9.676, 10.367], [2.234, 16.343, 10.146], [0.112, 1.145, 10.192], [4.038, 7.836, 10.197], [2.529, 14.514, 10.169], [3.971, 5.606, 10.295], [2.45, 12.271, 10.307], [0.852, 18.954, 10.222], [1.254, 5.278, 10.949], [5.258, 12.005, 10.971], [3.634, 18.642, 10.942], [1.671, 1.149, 11.238], [5.635, 7.726, 11.139], [4.111, 14.497, 11.156], [4.907, 4.438, 11.499], [3.402, 11.196, 11.57], [1.727, 17.746, 11.447], [4.406, 0.796, 11.72], [2.844, 7.486, 11.714], [1.338, 14.215, 11.655], [3.374, 3.504, 12.082], [1.899, 10.262, 12.184], [5.63, 17.003, 12.033], [2.801, 0.17, 12.455], [1.227, 6.841, 12.443], [5.281, 13.562, 12.427], [0.408, 3.232, 13.027], [4.452, 10.176, 13.237], [2.695, 16.487, 12.791], [5.102, 5.737, 12.88], [3.606, 12.568, 12.894], [1.94, 19.056, 12.799], [2.119, 5.474, 13.642], [0.712, 12.33, 13.639], [4.367, 18.723, 13.744], [2.136, 3.548, 13.494], [0.713, 10.291, 13.654], [4.36, 16.779, 13.423], [2.589, 1.478, 13.93], [0.886, 8.225, 13.7], [5.139, 14.998, 13.722], [11.424, 35.303, 15.813], [8.651, 35.389, 15.871], [9.855, 32.865, 15.881], [11.016, 30.364, 15.936], [7.126, 32.763, 15.781], [8.43, 30.356, 15.96], [9.721, 27.876, 15.942], [11.013, 25.423, 15.85], [6.973, 27.947, 15.795], [8.255, 25.432, 15.798], [9.521, 22.81, 15.851], [10.866, 20.381, 15.963], [6.673, 22.924, 15.853], [8.047, 20.502, 15.841], [10.193, 38.044, 15.809], [7.475, 37.89, 15.919], [10.05, 36.254, 17.888], [7.275, 36.236, 17.93], [8.51, 33.747, 17.921], [9.818, 31.287, 18.01], [11.299, 33.753, 17.907], [7.041, 31.263, 17.931], [8.3, 28.702, 17.969], [9.614, 26.23, 17.935], [11.091, 28.731, 17.972], [6.873, 26.26, 17.906], [8.161, 23.784, 17.883], [9.412, 21.249, 17.956], [10.909, 23.781, 17.927], [6.682, 21.29, 17.96], [8.778, 38.746, 17.951], [11.527, 38.721, 17.956], [11.413, 35.364, 20.182], [8.657, 35.364, 20.182], [9.934, 32.869, 20.182], [11.211, 30.374, 20.182], [7.178, 32.869, 20.182], [8.455, 30.374, 20.182], [9.732, 27.88, 20.182], [11.009, 25.385, 20.182], [6.976, 27.88, 20.182], [8.253, 25.385, 20.182], [9.53, 22.891, 20.182], [10.808, 20.396, 20.182], [6.774, 22.891, 20.182], [8.052, 20.396, 20.182], [10.136, 37.858, 20.182], [7.379, 37.858, 20.182], [10.068, 36.195, 22.407], [7.312, 36.195, 22.407], [8.59, 33.7, 22.407], [9.867, 31.206, 22.407], [11.346, 33.7, 22.407], [7.111, 31.206, 22.407], [8.388, 28.711, 22.407], [9.665, 26.217, 22.407], [11.144, 28.711, 22.407], [6.909, 26.217, 22.407], [8.186, 23.722, 22.407], [9.463, 21.228, 22.407], [10.942, 23.722, 22.407], [6.707, 21.228, 22.407], [8.791, 38.69, 22.407], [11.547, 38.69, 22.407]]}, "run_times": ["search of a film's placings with PET-MAD (148 atoms): 194 s on 16 vCPUs (AMD EPYC).", "r²SCAN+rVV10 relaxation of a slab, 5 runs (64 to 148 atoms): 60 to 1,479 s each on 16 vCPUs (AMD EPYC, Intel Xeon).", "r²SCAN+rVV10 levels of a slab (148 atoms): 210 s on 16 vCPUs (AMD EPYC)."]}